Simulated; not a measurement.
{"property": "core-level binding energies and their shifts (XPS)", "surface": "bare C54-TiSi₂(001)", "species": "GaCl3 (gallium trichloride), after a reaction on the surface. It is split into Ga (bonded to the surface's Si) and 3 × Cl (bonded to the surface's Ti). Within the adsorbate 3 Ga–Cl bonds opened.", "structure_from": "r²SCAN+rVV10 in our DFT code relaxed it, after a search with a learned potential. That search was for the whole adsorbate and met this product on the way, so other products may lie lower, and the barrier to it wasn't calculated. In that functional it lies at -4.20 eV from the clean slab and the free adsorbate.", "series": ["Core levels of the products of the adsorption of compounds of Ga on bare C54-TiSi₂(001), changing the ligands", "Core levels of the products of the adsorption of the compounds MCl3 on bare C54-TiSi₂(001), changing the central atom M", "Core levels of the products of the adsorption of GaCl3 on bare silicides and aluminides, changing the compound"], "slab": "The slab was cut from the bulk crystal, with 4 atomic layers. The lowest 2 are held at the bulk's places. Here its cell has 32 Ti, 64 Si, Ga and 3 Cl in all, on 1.57 nm², which makes 0.64 of the added species per nm². This four-layer slab takes a slight (2×1) distortion, which is calculated and not a measured one. The clean face is metastable, as a rearranged form of a slab of 96 atoms lies about 1.1 eV lower in r²SCAN+rVV10.", "definition": "A binding energy is the energy that takes one electron out of that atom's core shell, with the other electrons relaxed and the nuclei held, as in the main line of an X-ray photoelectron spectrum (XPS). It counts from the Fermi level. For a shift from a gas, the clean face's work function is added. A shift is this line less the other, so that a positive one is a higher binding energy. Its initial-state part is the change in the depth of the shell's Kohn–Sham level without a hole, and its final-state part is the rest, which is negative where the hole is better screened. Satellites, multiplets and vibrations are left out.", "method": "Plane-wave PAW DFT in VASP 6.6.1, in r²SCAN, RPBE and PBEsol, all on that one structure, with a cutoff of 450 eV, real-space projectors, Gaussian smearing of 0.15 eV, a Γ-centred 3×3 mesh, and the Coulomb kernel cut off across the vacuum. The PAW files are Ti_sv, Si_GW, Ga_d and Cl_GW. Each energy is the difference of two self-consistent total energies, with and without the hole (ΔSCF). The hole is spherical and has no spin, and the rest of the core is frozen. The runs have no spin. The electron goes to the Fermi level. Our own classical correction, for a charge and its mirror image with the calculated dipole, takes out the repulsion of the hole's periodic images. Charges are Bader's, from critic2, and count the hole's own. They're only a rough guide to a shift, since a hole makes its atom's basin swell, and the border between two atoms of one element moves easily. So a species' gain of Bader electrons overstates what the hole draws from the slab, most of all where its atom is bonded to the surface. A bond here is a distance within about 0.4 Å of the sum of two covalent radii.", "scale": "The calculation gives only differences, so each functional is made to match one measured line of each element, which no shift depends on: Ga 2p3/2 at 1116.4 eV from the Fermi level in gallium (as given by the X-Ray Data Booklet); Cl 2p3/2 at 207.39 eV in HCl gas (as given by Beach, 1985); Ti 2p3/2 at 453.8 eV from the Fermi level in titanium (as given by the X-Ray Data Booklet); Si 2p3/2 at 107.1 eV in SiH4 gas (our estimate from the 107.3 eV that Ozaki et al., 2016 give for Si 2p, which we take for the doublet's centre).", "known_errors": "Our lab check was on faces of metals, clean and with atoms or small molecules. r²SCAN missed 19 measured shifts of the substrate's own top atoms by 0.07 eV on average, or 20% of their mean size (RPBE by 0.06 eV and PBEsol by 0.06 eV), and by 0.1 at most, and had the right sign in 15 of the 15 of 0.2 eV or more. It missed 34 binding energies by 0.20 eV on average, or 0.05% (RPBE by 0.26 eV and PBEsol by 0.27 eV), and by 0.7 at most. In a change of those from one species or surface to another it missed by 0.29 eV, or 23% of the changes' mean size. That met our own marks. It had no case like this one, with such a species on this sort of substrate, so these values' errors may be larger. The scale of Ga and Ti is set in a metallic crystal, and carries over to other materials less well. On such scales r²SCAN's binding energies of gases were off from measurements by -0.1 to +0.1 eV for Sn, -1.2 to -0.3 eV for Ti, -1.1 to -0.3 eV for Cr, +0.3 to +0.4 eV for Fe and +0.2 to +0.9 eV for Co (at most 0.3%), and no other element was tested. A distance between such a line and another element's has that error too, and shifts between like compounds should be surer. On the molecules by which we chose the PAW files, r²SCAN's shifts differed on average from those of all-electron PySCF, whose whole core relaxes, by 0.04 eV for Ga (2%; 4 molecules; 0.29 eV in the final-state part alone), 0.09 eV for Cl (3%; 7 molecules; 0.03 eV in the final-state part alone), 0.09 eV for Ti (3%; 3 molecules; 0.10 eV in the final-state part alone) and 0.18 eV for Si (7%; 6 molecules; 0.11 eV in the final-state part alone). In tests on Al, Cu or Ru, a line moved by 0.02 eV on average and 0.07 at most with the holes twice as far apart, at the same coverage (6 holes, in PBEsol); by 0.01 eV on average and 0.02 at most with a finer k-mesh (6 holes, in PBEsol); by 0.04 eV on average and 0.14 at most with a cutoff of 600 eV and exact projectors (6 holes, in r²SCAN). At the top of a tall species the holes' distance moved one by 0.11 eV. No thicker slab of a metal was tested. No shift of a surface species from a free molecule was checked against measurements, and such a one also has the error of the face's vacuum level. The lines are for this coverage, and include the field of the species in the other cells. In three PBEsol tests outside metals, a quarter of the coverage moved a line by 0.14 to 0.37 eV, or 14 to 27% of the species' change to the vacuum level. A line also depends on its structure: bonds 0.02 Å shorter moved one molecule's Hf 4f by 0.22 eV.", "substrate": {"about": "Its own lines are of a hole in a supercell of 108 atoms of the bulk crystal, at the slab's calculated lattice. The scales' crystals have lattices of their own, so even a pure metal's line can differ a little from the one that sets its scale.", "binding_energy_eV": {"Ti 2p3/2": {"r²SCAN": 453.35, "RPBE": 453.39, "PBEsol": 453.36}, "Si 2p3/2": {"r²SCAN": 98.97, "RPBE": 99.08, "PBEsol": 99.16}}, "clean_face's_work_function_eV": {"r²SCAN": 3.76, "RPBE": 3.66, "PBEsol": 3.84}, "work_function_with_the_species_in_r²SCAN_eV": 4.42}, "lines": [{"line": "Ga 2p3/2", "atom": "Ga1", "which_is": "Ga, bonded to Si of the surface", "atoms_like_it_with_itself": 1, "bond_lengths_ang": {"surface Si": [2.66]}, "height_over_the_clean_face's_outermost_heavy_atom_ang": 2.6, "binding_energy_eV": {"r²SCAN": 1117.16, "RPBE": 1117.12, "PBEsol": 1117.15}, "in_r²SCAN": {"bader_charge_without_and_with_the_hole_e": [0.6, 0.68], "species'_gain_of_bader_electrons_with_the_hole": 0.88, "correction_for_the_hole's_images_already_included_eV": 0.0}}, {"line": "Cl 2p3/2", "atom": "Cl2", "which_is": "Cl, bonded to Ti of the surface", "atoms_like_it_with_itself": 3, "bond_lengths_ang": {"surface Ti": [2.32]}, "height_over_the_clean_face's_outermost_heavy_atom_ang": 2.4, "binding_energy_eV": {"r²SCAN": 198.31, "RPBE": 198.34, "PBEsol": 198.4}, "in_r²SCAN": {"bader_charge_without_and_with_the_hole_e": [-0.67, -0.04], "species'_gain_of_bader_electrons_with_the_hole": 0.48, "range_of_the_like_atoms'_initial-state_shifts_from_this_one_eV": [-0.05, 0.03], "correction_for_the_hole's_images_already_included_eV": -0.01}}, {"line": "Ti 2p3/2", "atom": "Ti3", "which_is": "surface Ti bonded to 8 Si, and to Cl of the species", "atoms_like_it_with_itself": 3, "bond_lengths_ang": {"Si": "2.61 to 2.96", "species Cl": [2.32]}, "height_over_the_clean_face's_outermost_heavy_atom_ang": 0.1, "binding_energy_eV": {"r²SCAN": 454.21, "RPBE": 454.18, "PBEsol": 454.15}, "shifts": [{"from": "the substrate's own line", "eV": {"r²SCAN": 0.86, "RPBE": 0.79, "PBEsol": 0.79}, "initial-state_part_in_r²SCAN_eV": 1.17, "final-state_part_in_r²SCAN_eV": -0.31}], "in_r²SCAN": {"bader_charge_without_and_with_the_hole_e": [1.38, 0.97], "correction_for_the_hole's_images_already_included_eV": 0.0}}, {"line": "Si 2p3/2", "atom": "Si4", "which_is": "surface Si bonded to Si and 4 Ti, and to Ga of the species", "atoms_like_it_with_itself": 1, "bond_lengths_ang": {"Si": [2.52], "Ti": [2.56, 2.72, 2.73, 2.82], "species Ga": [2.66]}, "height_over_the_clean_face's_outermost_heavy_atom_ang": 0.0, "binding_energy_eV": {"r²SCAN": 99.08, "RPBE": 99.2, "PBEsol": 99.31}, "shifts": [{"from": "the substrate's own line", "eV": {"r²SCAN": 0.11, "RPBE": 0.12, "PBEsol": 0.15}, "initial-state_part_in_r²SCAN_eV": 0.28, "final-state_part_in_r²SCAN_eV": -0.17}], "in_r²SCAN": {"bader_charge_without_and_with_the_hole_e": [-0.62, -1.09], "correction_for_the_hole's_images_already_included_eV": 0.0}}], "agreement_of_the_functionals": {"shifts_whose_sign_they_agree_on": 2, "shifts_whose_sign_they_disagree_on": 0, "their_mean_span": "0.06 eV, or 12% of the shifts' mean size"}, "clean_face's_top_atoms'_binding_energies_in_r²SCAN_eV": ["Si bonded to 2 Si and 4 Ti, 0.1 Å deep: 99.04", "Ti bonded to 8 Si, 0.1 Å deep: 453.74", "Ti bonded to 10 Si, 2.2 Å deep: 453.35", "Ti bonded to 10 Si, 2.1 Å deep: 453.68", "Si bonded to 2 Si and 5 Ti, 2.2 Å deep: 99.11"], "structure": {"about": "In Å, with z along the outward normal. The atoms with lines are numbered, and the rest of the species and the slab's nearest atoms follow.", "cell_ang": [[12.547, 0.0, 0.0], [-1.763, 12.492, 0.0], [0.0, 0.0, 20.0]], "atoms": ["Ga1 0.00 0.00 0.00", "Cl2 -2.09 -1.97 -0.24", "Ti3 2.69 -0.42 -2.54", "Si4 -0.07 0.12 -2.66", "Cl 2.89 -0.36 -0.23", "Cl -0.64 2.77 -0.21", "Ti -1.88 -1.92 -2.55", "Ti -0.91 2.71 -2.51", "Si -0.45 1.43 -4.78", "Ti 0.40 -1.16 -4.82", "Si 1.88 2.05 -2.77", "Si 3.12 -1.73 -4.78", "Si 2.19 0.88 -4.83", "Si 0.94 -2.52 -2.75", "Si -2.76 0.74 -2.69", "Si 5.39 -1.14 -2.75", "Si 3.57 -3.12 -2.65", "Si 4.43 1.96 -2.75", "Si -2.32 -0.61 -4.78", "Ti 4.90 0.40 -4.75"]}, "run_times": ["the ground state of a slab in VASP, in PBEsol and then RPBE and then r²SCAN (100 atoms): 2,858 s on 16 vCPUs (AMD EPYC).", "a core hole of a slab in VASP, in PBEsol and then RPBE and then r²SCAN, 4 runs (100 atoms): 3,677 to 5,472 s each on 16 vCPUs (AMD EPYC)."]}